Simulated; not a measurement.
{"kind": "the pinning of a ferroelectric domain wall by a point defect", "material": "AlN", "phase": "wurtzite (P6₃mc), whose non-polar parent has flat hexagonal layers. That phase is assumed, and needn't be the stable one, nor switch in practice", "condition": "on its own relaxed lattice", "wall": "180° wall on (11-20), the armchair inversion boundary", "defect": "Yb in place of Al, neutral", "site": "at (0.333, 0.667, 0) of the non-polar parent's cell", "method": "Plane-wave PAW DFT at 0 K, with no applied field and no zero-point energy, in our DFT code, whose builds are named with the runs below. The main method is r²SCAN+rVV10, on whose forces the structures were relaxed. The periodic cell has 240 sites and two walls, and is 23 Å long. Its vectors are held at the clean cell's, midway through a step. The defect repeats every 9.9 Å along the wall, one to 107 Å², and every energy is for that area. One wall was put at 6 places, 1.6 Å apart. At each, the defect began on its own site, wherever the switching had carried that, and its diffusion wasn't searched. Deep in a domain the defect lies 7.0 Å or more from either wall. Each time DFT relaxed it, the learned potential PET-MAD then relaxed 11 shaken copies, and DFT tried the lowest other forms that it found, and those from the wall's other places, if any. A wall's stated distance leaves out any slide or lean of under a fifth of a step. At its lowest place, the host's moves and any empty site count from a clean cell whose wall lies only about there, which can shift them by 0.1 Å or more. A climbing elastic band joins each place to the next. It began on the clean wall's path, and on another too where PET-MAD found a lower one from other orders of the moving rows. The wall was held flat, so that all the rows of atoms in one plane reverse together, and PET-MAD proposed the band's steps. A wall that moves row by row meets lower barriers. The values in r²SCAN, PBEsol, LDA and HSE06 are single points on the main method's structures, stretched to each one's own lattice, which tend to agree better than separate relaxations would. Our DFT code's energies are on a shifted 2×2×1 k-mesh, at a cutoff of 540 eV (510 in HSE06). Its search for lower electronic states was on for each of those points, which were closed shells, without spin. Yb's 4f shell is held in the core, as in a 3+ ion.", "numerical_checks": "For 55 cases in AlN, GaN and ZnO, a cell of 1.5 or 2 times the area, with longer columns, changed 54 bindings by 0.012 eV on average (7% of their mean size, and 0.15 eV at most, though some under 0.04 eV rose by half or more), and one by 0.22 eV, or 46% (GaN's N vacancy with a charge of +3, which took another form in the wider cell). But the barrier through the defect, less the clean wall's, fell in 46 of the 47 that have one, on average by about 100% of its mean size, and in nine enough to change its sign. For three defects in PbTiO₃, at 2.25 times the area, those two changes were 27% and 87%. For six at HfO₂'s Pbca wall, at twice the area, they were 7% and 104%, and for a charged vacancy the second changed sign. At another of HfO₂'s (010) walls three bindings fell by 8 to 38%, most for a charged vacancy that had held the wall partway through a step. So barriers, and such bindings, hold only for the cell that is named. Other walls of fluorites, and the niobates, hadn't been compared so. In 16 cases VASP's bindings on the same structures differed by 4% on average. Three times as many shaken copies changed none of 15 defects in AlN, HfO₂ and PbTiO₃ by over 1 meV, but shakes can miss a lower form altogether. Only fluorites can have had such starts, and the method says if they did. ", "series": ["The 180° wall on (11-20), the armchair inversion boundary, in AlN, on its own relaxed lattice, with a defect at (0.333, 0.667, 0) of the non-polar parent's cell, in a supercell of 240 sites, changing the defect"], "lab_check": "No measured barrier or binding energy was found, nor any directly measured wall energy, so those are unchecked. The main method met five of six marks on walls' structure and gap, which were set beforehand. At GaN's (10-10) wall one domain's Ga layers lie 7.5 pm along c from the other's N layers, against a measured 8 ± 1 (7% less), and the wall expands by 4.7 pm, against 0 ± 4, which is the miss (1.7% of the planes' spacing; Labat et al., doi:10.1021/acsnano.5b03857). That plane is lower than (11-20), as is seen. The gap there is unchanged within 0.4%, where luminescence suggests a fall of 0.55% (arXiv:1607.04036). That met its mark only barely, so small changes of a gap shouldn't be trusted. In GaN with 31% Sc, the steps between facing columns are 2% larger for the metals, and 15% smaller for N, than those imaged in a film that its authors modelled at that share (arXiv:2312.08645).", "frame": "The wall lies in the xy plane, with the domain A above it and B below, and a step moves it upwards, so that B grows. From the non-polar parent, A's cations are shifted against its anions towards +x, and B's towards −x, and at a 90° wall both towards +z as well. A row is a line of atoms along x.", "meanings": "The binding energy is how far the lowest of the wall's places lies below the defect deep in the domain that it prefers. It's about zero or negative for a defect that repels the wall. The highest climb is the largest rise from any place to a later one as the wall passes, where steps beyond those calculated are taken to have the clean barrier.", "binding_energy_eV": {"r²SCAN+rVV10": 0.028, "r²SCAN": 0.029, "PBEsol": 0.022, "LDA": 0.023, "HSE06": 0.027}, "energy_deep_in_B_less_that_deep_in_A_eV": {"r²SCAN+rVV10": 0.0, "r²SCAN": 0.0, "PBEsol": 0.0, "LDA": 0.0, "HSE06": 0.0}, "clean_wall's_barrier_eV": {"r²SCAN+rVV10": 2.042, "r²SCAN": 2.048, "PBEsol": 1.873, "LDA": 1.946, "HSE06": 2.017}, "barrier_of_the_step_through_the_defect_upwards_and_downwards_eV": {"r²SCAN+rVV10": [1.854, 1.854], "r²SCAN": [1.868, 1.868], "PBEsol": [1.692, 1.692], "LDA": [1.754, 1.754], "HSE06": [1.837, 1.837]}, "highest_climb_to_pass_the_defect_upwards_and_downwards_eV": {"r²SCAN+rVV10": [2.146, 2.146], "r²SCAN": [2.156, 2.156], "PBEsol": [1.952, 1.952], "LDA": [2.023, 2.023], "HSE06": [2.115, 2.115]}, "agreement": "The methods agree on the sign of the defect's binding energy to the wall, and span 24% of the largest value. The methods agree on the sign of the barrier of the step through the defect, as the mean of its two directions, less the clean wall's, and span 7% of the largest value. The methods agree on the sign of the highest climb to pass the defect, in the harder direction, less the clean wall's barrier, and span 29% of the largest value.", "as_the_wall_passes": {"states": ["defect deep in A", "wall 3.9 Å below the defect", "top of band 1", "wall 2.3 Å below the defect", "top of band 2", "wall 0.8 Å below the defect", "top of band 3", "wall 0.8 Å above the defect", "top of band 4", "wall 2.3 Å above the defect", "top of band 5", "wall 3.9 Å above the defect", "defect deep in B"], "energies_eV": {"r²SCAN+rVV10": [0.0, -0.028, 2.067, 0.05, 2.118, 0.01, 1.864, 0.01, 2.118, 0.05, 2.067, -0.028, 0.0], "r²SCAN": [0.0, -0.029, 2.07, 0.048, 2.127, 0.02, 1.887, 0.02, 2.128, 0.049, 2.07, -0.029, 0.0], "PBEsol": [0.0, -0.022, 1.898, 0.042, 1.929, -0.015, 1.677, -0.015, 1.93, 0.042, 1.899, -0.022, 0.0], "LDA": [0.0, -0.023, 1.973, 0.044, 2.0, -0.016, 1.738, -0.016, 2.0, 0.044, 1.974, -0.023, 0.0], "HSE06": [0.0, -0.027, 2.038, 0.045, 2.088, -0.003, 1.835, -0.003, 2.088, 0.046, 2.038, -0.027, 0.0]}}, "in_r²SCAN+rVV10": {"clean_wall_energy_mJ_per_m2": 299, "single_domain": {"lattice_Å": {"a": 3.104, "c": 4.973}, "change_of_polarisation_as_the_wall_passes_by_Berry_phases_µC_per_cm2": 269.7}, "deep_in_A": {"Yb in place of Al": {"distances_to_the_nearest_counter_ions_Å": [2.13, 2.13, 2.13, 2.16, 2.92], "Bader_charge": 1.91}, "furthest_move_of_a_host_atom": "N, by 0.27 Å"}, "deep_in_B": {"Yb in place of Al": {"distances_to_the_nearest_counter_ions_Å": [2.13, 2.13, 2.13, 2.17, 2.93], "Bader_charge": 1.91}, "furthest_move_of_a_host_atom": "N, by 0.26 Å"}, "at_the_lowest_of_the_wall's_places": {"Yb in place of Al": {"distances_to_the_nearest_counter_ions_Å": [2.13, 2.13, 2.13, 2.17, 2.92], "Bader_charge": 1.91}, "furthest_move_of_a_host_atom": "N, by 0.28 Å"}}, "from_the_last_filled_level_to_the_first_empty_one_on_the_k-mesh_deep_in_A_deep_in_B_and_at_the_lowest_place_eV": {"r²SCAN+rVV10": [5.44, 5.44, 5.43], "HSE06": [6.2, 6.2, 6.19], "with_the_walls_and_no_defect": {"r²SCAN+rVV10": 5.43, "HSE06": 6.19}}, "structure_in_r²SCAN+rVV10": {"about": "The atoms within 3.9 Å of the defect at the lowest of the wall's places, in Å from it.", "atoms": ["Yb 0.000 0.000 0.000", "N -0.595 -1.006 1.776", "N -0.594 2.042 0.007", "N -0.605 -1.012 -1.777", "N 2.166 0.005 0.005", "N -2.923 0.005 0.005", "Al -2.455 -0.921 -1.615", "Al -2.455 -0.920 1.619", "Al -2.455 1.865 0.008", "Al 0.055 0.013 -3.151", "Al 0.073 -2.723 -1.608", "Al 0.069 -2.725 1.613", "Al 0.073 2.760 -1.568", "Al 0.070 2.758 1.579", "Al 2.619 -0.901 -1.572", "Al 0.071 -0.009 3.184", "Al 2.618 -0.897 1.578", "Al 2.618 1.817 0.008", "N -0.508 -3.553 0.004", "N -0.500 1.791 -3.078", "N -0.507 1.798 3.113", "N 1.980 0.005 -3.088", "N 1.970 -2.676 -1.554", "N 1.975 -2.679 1.568", "N 1.970 2.700 -1.542", "N 1.976 2.698 1.557", "N 1.976 0.001 3.117"]}, "run_times": ["r²SCAN+rVV10 relaxation of the unit cell in our DFT code, with starts or steps proposed by the learned potential PET-MAD, and its Berry phases (4 atoms): 26 s on 8 vCPUs (AMD EPYC).", "r²SCAN+rVV10 relaxations and elastic bands of a clean wall in our DFT code, with starts or steps proposed by the learned potential PET-MAD (60 atoms): 322 s on 8 vCPUs (AMD EPYC).", "r²SCAN+rVV10 single points in our DFT code, with a search for lower electronic states (60 atoms): 61 s on 8 vCPUs (AMD EPYC).", "r²SCAN+rVV10 relaxations and elastic bands of the clean wall in the defect's cell, in our DFT code, with starts or steps proposed by the learned potential PET-MAD (240 atoms): 3,493 s on 16 vCPUs (AMD EPYC).", "r²SCAN+rVV10 relaxations of the defect with the wall at one place, in our DFT code, with starts or steps proposed by the learned potential PET-MAD, 8 runs (240 atoms): 139 to 385 s each on 16 vCPUs (AMD EPYC 9R45, Intel Xeon, Intel Xeon 6975P-C, Intel Xeon Platinum 8488C).", "r²SCAN+rVV10 relaxations in our DFT code, where the defect's forms at the wall's places differed, from each other's: 6 s on 16 vCPUs (AMD EPYC).", "r²SCAN+rVV10 elastic bands of one step of the wall, in our DFT code, with starts or steps proposed by the learned potential PET-MAD, 5 runs (240 atoms): 1,330 to 1,995 s each on 16 vCPUs (Intel Xeon, Intel Xeon 6975P-C, Intel Xeon Platinum 8488C).", "r²SCAN+rVV10 single points in our DFT code, with a search for lower electronic states, 2 runs (240 atoms): 378 to 3,947 s each on 16 vCPUs (AMD EPYC, Intel Xeon).", "r²SCAN relaxation of the unit cell in our DFT code, with starts or steps proposed by the learned potential PET-MAD, and its Berry phases (4 atoms): 22 s on 8 vCPUs (AMD EPYC).", "r²SCAN single points in our DFT code, with a search for lower electronic states, 2 runs (240 atoms): 807 to 2,125 s each on 16 vCPUs (AMD EPYC 9755, Intel Xeon).", "PBEsol relaxation of the unit cell in our DFT code, with starts or steps proposed by the learned potential PET-MAD, and its Berry phases (4 atoms): 20 s on 8 vCPUs (AMD EPYC).", "PBEsol single points in our DFT code, with a search for lower electronic states, 2 runs (240 atoms): 165 to 1,196 s each on 16 vCPUs (AMD EPYC, Intel Xeon).", "LDA relaxation of the unit cell in our DFT code, with starts or steps proposed by the learned potential PET-MAD, and its Berry phases (4 atoms): 17 s on 8 vCPUs (AMD EPYC).", "LDA single points in our DFT code, with a search for lower electronic states, 2 runs (240 atoms): 189 to 1,706 s each on 16 vCPUs (AMD EPYC, Intel Xeon).", "HSE06 relaxation of the unit cell in our DFT code, with starts or steps proposed by the learned potential PET-MAD (4 atoms): 19 s on 8 vCPUs (AMD EPYC).", "HSE06 single points in our DFT code, with a search for lower electronic states (240 atoms): 85 s on one H200.", "HSE06 single points in our DFT code, with a search for lower electronic states (240 atoms): 14,088 s on 16 vCPUs (Intel Xeon)."]}